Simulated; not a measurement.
{"formula": "RbFeSe2", "space_group": "C2/c", "property": "effective masses", "method": {"name": "r²SCAN+rVV10 without spin–orbit coupling or phonons, as the bare bands' conductivity masses, averaged over each edge's carriers at 300 K", "program": "The DFT code and BoltzTraP2 26.3.1", "known_error": "We have no test on magnets or on bands as narrow as its electrons', whose masses depend strongly on the functional, and whose real carriers often hop as small polarons."}, "notes": ["A carrier's mass is the harmonic mean over directions.", "The distance to the next band is the least at one k-point, among the states within 0.1 eV of the edge.", "The moments are held in their order, which a real crystal may have lost at 300 K. Another order, even of nearly the same energy, can halve or double a heavy mass.", "Coordinates of k are in the reciprocal axes of the conventional cell.", "The remaining notes are on the crystal's structure and ground state.", "Without a U, the gap in r²SCAN+rVV10 of a compound with moments on an open d shell can be several times too narrow.", "r²SCAN+rVV10 can choose the wrong magnetic order, or give one to a crystal that really has none."], "caution": "Some of these results are doubtful; see the notes after them.", "values": {"electron_mass_mₑ": 4.6, "electron_masses_by_direction_mₑ": {"at 2° from c": 2.2, "at 2° from the normal to the bc plane": 9.3, "along b": 12}, "electron_density_of_states_mass_mₑ": 4.6, "effective_density_of_conduction_states_at_300_K_per_cm3": 2.5e+20, "conduction_bottom_at": "zone-boundary point k = (0, 1, 0)", "distance_to_the_next_conduction_band_of_its_spin_eV": 0.03, "hole_mass_mₑ": 1.1, "hole_masses_by_direction_mₑ": {"at 13° from c": 0.63, "along b": 1.0, "at 13° from the normal to the bc plane": 4.7}, "hole_density_of_states_mass_mₑ": 1.7, "effective_density_of_valence_states_at_300_K_per_cm3": 5.8e+19, "valence_top_at": "zone-boundary point k = (0, 0, 0.5)", "distance_to_the_next_valence_band_of_its_spin_eV": 0.27}, "structure": {"cell": {"a": 7.384, "b": 11.986, "c": 5.688, "beta": 112.84}, "sites": [["Rb", "4e", 0, 0.141, 0.25], ["Fe", "4e", 0, 0.5025, 0.25], ["Se", "8f", 0.1962, 0.3893, 0.1027]], "relaxed_in": "r²SCAN+rVV10", "starting_structure": "a calculated one from the Materials Project"}, "ground_state": {"method": "r²SCAN+rVV10", "program": "dft", "energy_above_hull_meV_per_atom": 0, "magnetic_order": "antiferromagnetic"}, "notes_on_the_results": {"notes": ["HSE06 puts the conduction bottom at zone-boundary point k = (0.5, 0.5, 0), so the electrons' masses may differ from these.", "The gap of these bands, 1.09 eV, is well under HSE06's, 2.05, but HSE06 can overstate the gaps of such compounds, so either may be the nearer."]}, "run_times": {"this_property": ["r²SCAN+rVV10 single point with band energies, 6 runs (8 atoms, 200 k-points, spin-polarised): from 16 s (bands at 1 k-point) to 42 s (bands at 320 k-points) on 16 vCPUs (AMD EPYC), summing to 3.1 min.", "BoltzTraP2, band interpolation and Boltzmann transport (8 atoms, 12 bands, 580 irreducible k-points): 8 s on 4 vCPUs (Intel Xeon).", "Together these used 50 vCPU-minutes."]}}